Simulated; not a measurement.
{"formula": "SiC", "space_group": "F-43m", "property": "relaxed structure and ground state", "method": {"name": "r²SCAN", "program": "VASP 6.6.1", "in_general": "The crystal is relaxed with density functional theory in VASP, a plane-wave PAW code, using r²SCAN, a meta-GGA functional, with spin. DFT starts from a learned potential's guess (PET-MAD or PET-OMat) where that lies near the starting structure, and from the starting structure too where the guess goes far. A few collinear magnetic orders are tried wherever a moment survives, and the relaxation keeps the starting symmetry unless such an order lowers it. All this is at 0 K, for perfectly ordered crystals, without zero-point energy, spin–orbit coupling, a Hubbard U or long-range dispersion forces. VASP gives the energies, forces and stresses, and our own optimiser moves the atoms and the cell, with the stress corrected for the finite cutoff."}, "values": {"volume_Å3_per_atom": 10.33, "density_g_per_cm3": 3.22, "formation_energy_eV_per_atom": -0.294, "cohesive_energy_eV_per_atom": 6.44, "band_gap_eV": 1.72, "least_direct_gap_eV": 5.06, "magnetic_order": "none"}, "structure": {"cell": {"a": 4.355}, "sites": [["Si", "4a", 0, 0, 0], ["C", "4c", 0.25, 0.25, 0.25]], "relaxed_in": "r²SCAN", "starting_structure": "a measured one from the Crystallography Open Database", "before_relaxation": {"space_group": "F-43m", "cell": {"a": 4.358}, "sites": [["Si", "4a", 0, 0, 0], ["C", "4c", 0.25, 0.25, 0.25]]}}, "measured": ["Measured at an unlisted temperature: a = 4.358 Å (Burdick and Owen, Journal of the American Chemical Society, 1918; COD 1011031). Cells that old were often given in kX units, and so may be 0.2% too short. The relaxed volume is 0.2% smaller."], "notes_on_the_results": {"notes": ["Relaxed SiC: space group F-43m, 2 atoms in the primitive cell, 10.33 Å³ per atom, 3.22 g/cm³", "Neighbours: Si has 4 C at 1.89 Å [SiC₄ tetrahedron]. C has 4 Si at 1.89 Å. The shortest Si–Si distance is 3.08 Å.", "Formation energy: −0.294 eV per atom, from Si (space group Fd-3m) and graphite (space group P6_3/mmc).", "Magnetism: no moments survive from a start with parallel spins.", "Band gap (r²SCAN): 1.72 eV, indirect, from Γ to X. The least direct gap is 5.06 eV, at X."]}, "run_times": {"this_calculation": ["VASP, r²SCAN single point, 2 runs (2 atoms): 10 s (6×6×6 k-mesh, spin-polarised, light settings) and 12 s (10×10×10 k-mesh) on 4 vCPUs (AMD EPYC).", "The learned potential PET-OMat, finite-difference Hessian to precondition DFT's relaxation (2 atoms): 8 s on 4 vCPUs (AMD EPYC).", "VASP, r²SCAN relaxation (2 atoms, 6×6×6 k-mesh, 2 steps): 13 s on 4 vCPUs (AMD EPYC).", "VASP, r²SCAN single point with band energies (2 atoms, 432 k-points, bands at 157 k-points): 29 s on 4 vCPUs (AMD EPYC).", "Together these used 4.8 vCPU-minutes."]}}